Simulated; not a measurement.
{"formula": "Y2PtGa3", "space_group": "Cm", "property": "Bader charges", "method": {"name": "r²SCAN, with Bader's analysis of the density", "program": "our DFT code", "known_error": "In our tests on over 100 crystals, our DFT code's and VASP's mean charges of an element differed by 0.01 e in the median, and by about 0.3 e at most, in perchlorates, where our DFT code's match a calculation with all the electrons."}, "notes": ["Sites are numbered by element in the order of the structure's list, and are given only where an element's atoms differ by 0.05 e or more.", "A Bader charge is not an oxidation state: in a salt it's usually smaller, and in an alloy it also counts how the atoms share the space.", "Our own script averages the atoms' charges, and gives any maximum of the density on a bond between two like atoms of a non-metal or metalloid to those atoms.", "Electrons between the atoms, as in an electride, count as an atom's unless the density has a maximum there.", "The values leave out spin–orbit coupling."], "values": {"mean_charges_e": {"Y": 1.68, "Pt": -1.82, "Ga": -0.51}, "charges_of_unlike_sites_e": {"Ga1": -0.64, "Ga2": -0.63, "Ga3": -0.26}, "mean_basin_volumes_Å3": {"Y": 15.7, "Pt": 27.3, "Ga": 20.1}}, "structure": {"cell": {"a": 10.286, "b": 4.404, "c": 7.124, "beta": 132.44}, "sites": [["Y", "2a", 0, 0, 0], ["Y", "2a", 0.0853, 0, 0.5929], ["Pt", "2a", 0.3737, 0, 0.5856], ["Ga", "2a", 0.3762, 0, 0.1988], ["Ga", "2a", 0.6986, 0, 0.9959], ["Ga", "2a", 0.7069, 0, 0.4049]], "relaxed_in": "r²SCAN", "starting_structure": "a calculated one from the Alexandria database"}, "ground_state": {"method": "r²SCAN", "program": "our DFT code", "energy_above_hull_meV_per_atom": 26, "magnetic_order": "none"}, "run_times": {"this_property": ["Our DFT code, r²SCAN single point with Bader charges (6 atoms, 768 k-points): 58 s on 4 vCPUs (Intel Xeon)."]}}